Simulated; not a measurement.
{"fragment": "cyclo[C(CHCH3)CHCHCHCH]", "formula": "C7H8", "face": "δ-Ni₂Si(100)", "about": "Part of a network of reactions for the thermal atomic layer deposition of Ni2Si on itself. The slab was cut from the crystal at rev-vdW-DF2's lattice (a = 5.016, b = 3.715, c = 7.040 Å), and is 6.9 Å thick, with its lowest 44% of atoms held and Ni outermost. In rev-vdW-DF2 it had the lowest surface energy, by only 1 to 3%, of 57 endings of 9 low-index faces that aren't polar, each in its smallest cell, at chemical potentials midway between those of the film's equilibria with its two neighbouring solids. In rev-vdW-DF2's tests of this slab with Cl, CO and an adatom, a finer k-mesh than the energies' moved an energy of adsorption by up to 0.007 eV (0.5%), a wider cell (where the site was the same) by 0.009 eV (0.7%), and more held layers by 0.07 eV (5.0%), where the percentages are of those energies' mean size. The film is taken to be this form of the crystal, though it may grow in another, or be amorphous.", "method": "Plane-wave PAW DFT. rev-vdW-DF2 made the structures and vibrations, from starts that learned potentials proposed, and r²SCAN+rVV10, optB88-vdW and RPBE are single points on those structures. optB88-vdW is close kin to rev-vdW-DF2, so their agreement shows little, and RPBE has no dispersion, so it binds large fragments too weakly. A star marks what is adsorbed. Each fragment is alone in its cell on a clean face, where a film that grows is crowded and rough. Energies are electronic, with no zero-point energy unless they say so. The slab is Ni48Si24, with its lowest 32 atoms held, in a cell of 1.05 nm² by 25 Å, with a dipole correction. Its k-mesh is 2×2 shifted for structures and 3×3 for energies, which are extrapolated from a Gaussian smearing of 0.2 eV. Each energy had a search for lower electronic states. rev-vdW-DF2's also tested for a magnet, and the other methods have spin only where it found one. Free molecules and solids were relaxed in rev-vdW-DF2 too, in cells and meshes of their own, and each method has one cutoff for them and the slab. Atoms count as bonded within 1.22 times the sum of their covalent radii plus 0.1 Å, and hollows of different stacking aren't told apart. Wavenumbers are with the slab held still, so by the reduced mass the stretch of a bond to one of its atoms is too low, by up to about half where that atom is much the lighter.", "search": "The learned potential PET-MAD relaxed 112 starts, which were made by docking it at random sites. It then tried 96 changes to the lowest. Another learned potential relaxed 144 more starts. DFT relaxed 5 of the proposed structures.", "known_errors": ["Against 9 binding energies of H, O and small molecules on Ru, Rh and Ir, derived from measurements, the mean absolute error was 0.33 eV (29% of the mean size) in rev-vdW-DF2, 0.49 (43%) in r²SCAN+rVV10, 0.33 (29%) in optB88-vdW and 0.29 (25%) in RPBE. In rev-vdW-DF2, all of them were too strong. RPBE's error is mostly that of NH₃ and two alkanes, which it binds too weakly or not at all. In rev-vdW-DF2, 7 differences between them of over 0.2 eV (0.61 on average) were 25% off, and 100% had the right sign. So rev-vdW-DF2 missed our pass mark (0.2 eV and 25%, with differences under 50% off and 85% right in sign). Trends between faces are barely tested. No measured case had a halogen, a precursor or a large ligand, or was on Mo or a compound.", "A random 75 early fragments were searched again, about three times as hard and from another seed. In rev-vdW-DF2 that found a state over 0.1 eV lower (3% of a mean formation energy) in 6 of them, by at most 0.8 eV. The larger ones among them had had about 50 to 65 starts on PET-MAD, where later ones have 112."], "adsorption_energy_eV": {"reaction": "cyclo[C(CHCH3)CHCHCHCH](g) → cyclo[C(CHCH3)CHCHCHCH]*", "rev-vdW-DF2": -2.7, "r²SCAN+rVV10": -2.99, "optB88-vdW": -2.57, "RPBE": -1.12, "range": "1.87 eV, 80% of their mean size (0.42 eV without RPBE)", "signs": "agree"}, "formation_energy_eV": {"reaction": "7 CH4(g) → cyclo[C(CHCH3)CHCHCHCH]* + 10 H2(g)", "rev-vdW-DF2": 5.58, "r²SCAN+rVV10": 6.35, "optB88-vdW": 5.65, "RPBE": 7.91, "range": "2.33 eV, 37% of their mean size (0.77 eV without RPBE)", "signs": "agree"}, "desorption": {"about": "Whole, by detailed balance with an ideal gas, assuming that every collision sticks with no barrier, on 15 sites a nm². It may react sooner. The adsorbate's atoms vibrate harmonically on a rigid slab, with imaginary modes and those under 50 cm⁻¹ raised to that, which understates the entropy of what is loosely bound.", "°C": [200, 300, 400], "rev-vdW-DF2_zero_point_change_on_adsorbing_eV": -0.02, "free_energy_of_adsorption_at_10_Pa_eV": {"rev-vdW-DF2": [-1.29, -0.99, -0.7], "r²SCAN+rVV10": [-1.58, -1.29, -1.0], "optB88-vdW": [-1.16, -0.86, -0.57], "RPBE": [0.29, 0.58, 0.87]}, "log10_rate_constant_per_s": {"rev-vdW-DF2": [-9.8, -4.8, -1.4], "r²SCAN+rVV10": [-12.9, -7.4, -3.6], "optB88-vdW": [-8.4, -3.7, -0.4], "RPBE": [7.0, 9.0, 10.4], "range": [19.9, 16.4, 14.0], "range_without_RPBE": [4.5, 3.7, 3.2]}}, "in_rev-vdW-DF2": {"bonded": "C to 1 Ni (×5); C to 2 Ni", "bonds_to_the_slab_Å": {"C5–Ni(s)": [2.03], "C7–Ni(s)": [2.1], "C8–Ni(s)": [2.13], "C10–Ni(s)": [2.16], "C12–Ni(s)": [2.25, 2.34], "C14–Ni(s)": [2.05]}, "own_bonds_Å": {"C1–C5": 1.51, "C5–C7": 1.42, "C7–C8": 1.47, "C8–C10": 1.47, "C10–C12": 1.44, "C7–C14": 1.47, "C12–C14": 1.44}, "bader_charge_e": -0.37, "bader_charges_e": {"C1": 0.04, "C5": -0.09, "C7": -0.09, "C8": -0.15, "C10": -0.11, "C12": -0.12, "C14": -0.12}, "work_function_eV": {"clean": 4.95, "with_it": 4.15}, "d_band_centre_of_the_bonded_atoms_when_clean_eV": -1.48, "largest_move_of_a_slab_atom_Å": 0.61, "wavenumbers_cm-1": "62 70 121 180 212 234 253 300 334 395 434 544 590 634 667 733 745 785 806 860 873 949 966 975 1014 1029 1058 1154 1213 1239 1301 1316 1340 1360 1419 1435 1459 2907 2976 2998 3002 3016 3087 3094 3107", "poses_and_their_eV_above_it_on_the_structures_mesh": [["C to 1 Ni (×5); C to 2 Ni", 0.0], ["C to 1 Ni (×6)", 0.03], ["C to 1 Ni (×4)", 0.13], ["C to 1 Ni (×6); H to 1 Ni", 0.36]], "structure_Å": "C1 0.00 0.00 2.65; H2 -0.09 0.19 3.73; H3 0.18 -1.08 2.51; H4 -0.97 0.23 2.18; C5 1.12 0.82 2.07; H6 2.13 0.50 2.35; C7 0.96 2.20 1.78; C8 2.06 3.14 1.49; H9 3.04 2.97 1.95; C10 1.48 4.49 1.50; H11 2.08 5.36 1.78; C12 0.06 4.37 1.77; H13 -0.54 5.18 2.18; C14 -0.29 2.97 1.85; H15 -1.15 2.61 2.42; Ni(s) 1.37 1.06 0.07; Ni(s) 3.08 2.92 -0.37; Ni(s) 0.63 5.31 -0.30; Ni(s) -1.11 3.50 0.05"}, "run_times": ["a search for a fragment's poses with the learned potential PET-MAD (87 atoms): 693 s on 16 vCPUs (Intel Xeon).", "relaxations with a learned potential, and not DFT (87 atoms): 24 s on one shared H100.", "rev-vdW-DF2 relaxation of a slab, 6 runs (72 to 87 atoms): 23 to 284 s each on 16 vCPUs (AMD EPYC, Intel Xeon).", "rev-vdW-DF2 single point on a slab, with a search for lower electronic states, 4 runs (72 to 87 atoms): 17 to 317 s each on 16 vCPUs (AMD EPYC).", "r²SCAN+rVV10 single point on a slab, with a search for lower electronic states, 2 runs (72 to 87 atoms): 100 to 150 s each on 16 vCPUs (AMD EPYC).", "optB88-vdW single point on a slab, with a search for lower electronic states, 2 runs (72 to 87 atoms): 37 to 43 s each on 16 vCPUs (AMD EPYC).", "RPBE single point on a slab, with a search for lower electronic states, 2 runs (72 to 87 atoms): 30 to 47 s each on 16 vCPUs (AMD EPYC).", "rev-vdW-DF2 force constants of an adsorbate by finite differences in the DFT code, 3 runs (87 atoms): 500 to 625 s each on 16 vCPUs (AMD EPYC, Intel Xeon)."]}